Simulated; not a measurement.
{"formula": "Li6CrF12", "space_group": "R-3", "property": "electric field gradients and quadrupole couplings", "method": {"name": "r²SCAN", "program": "dft", "known_error": "In our tests on 74 crystals, 83 quadrupole couplings of various elements lay typically 10% from the measured ones, and within 25% four times in five, though small ones can be far off."}, "notes": ["The gradients are for atoms at rest. Vzz is the tensor's principal value of largest size. A coupling is the size of eQVzz/h, for the isotope's tabulated quadrupole moment Q (Stone, IAEA, INDC(NDS)-0833, 2021). A site's number counts its element's sites in the structure's order."], "structure": {"cell": {"a": 8.737, "c": 8.576}, "sites": [["Li", "18f", -0.0044, 0.221, 0.6098], ["Cr", "3a", 0, 0, 0], ["F", "18f", 0.0027, 0.1631, 0.8826], ["F", "18f", -0.0039, 0.2115, 0.382]], "relaxed_in": "r²SCAN", "starting_structure": "a calculated one from the Alexandria database"}, "values": {"sites": {"Li": {"Vzz_1e21_V_per_m2": -0.122, "asymmetry": 0.41, "Vzz_axis": "at 21° to its shortest bond (to F)", "isotope": "7Li", "quadrupole_coupling_size_MHz": 0.118, "highest_NQR_line_MHz": 0.061}, "Cr": {"Vzz_1e21_V_per_m2": -0.79, "asymmetry": 0.0, "isotope": "53Cr", "quadrupole_coupling_size_MHz": 2.86, "highest_NQR_line_MHz": 1.43}, "F1": {"Vzz_1e21_V_per_m2": 7.91, "asymmetry": 0.08}, "F2": {"Vzz_1e21_V_per_m2": 0.62, "asymmetry": 0.41}}}, "ground_state": {"method": "r²SCAN", "program": "dft", "energy_above_hull_meV_per_atom": 68, "magnetic_order": "none"}, "notes_on_the_results": {"notes": ["The remaining notes are on the crystal's structure and ground state.", "At its size, the gap in r²SCAN is typically 20 to 40% too narrow, by our tests, and can be under half the real one."]}, "run_times": {"this_property": ["r²SCAN single point with electric field gradients (19 atoms, 250 k-points): 7 s on 16 vCPUs (Intel Xeon)."]}}